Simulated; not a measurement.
{"formula": "NbAu2", "space_group": "I4/mmm", "property": "relaxed structure and formation energy", "method": {"name": "r²SCAN", "program": "our DFT code", "known_error": "On alloys and other crystals with few anions or none in our tests, it missed measured formation enthalpies by 0.05 eV per atom and volumes by 1.5% on average. Its competing phases and elements may have used any of our builds. Put on one zero, their energies agreed within 0.13 meV per atom in nine of ten, but about one magnetic run in fifty ended in another state."}, "notes": ["A learned potential took the relaxation's first steps, and DFT finished it. No distortion of lower symmetry was looked for, except any that an order of spins or orbitals brings, so the crystal may be unstable against one.", "The values with spin–orbit coupling rest on a further run, with no atom moved. All the others leave it out. In our tests on six compounds, our DFT code and VASP differed by 0.01 eV per atom on average in the coupling's effect on the formation energy.", "The hull is built from a list of measured and predicted phases of these elements, in the same method. Most of those were relaxed by a learned potential and then loosely by DFT, which in a few left the potential's cell as it was.", "In our tests the cohesive energies of 22 transition metals missed by 0.4 eV per atom on average, and a compound carries its elements' errors in proportion.", "The states at the Fermi level are averaged over about 0.1 eV.", "The formation energy is relative to bcc Nb and fcc Au."], "values": {"formation_energy_eV_per_atom": -0.146, "energy_above_hull_meV_per_atom": 22, "cohesive_energy_eV_per_atom": 4.57, "band_gap_eV": 0.0, "states_at_fermi_level_per_eV_per_atom": 0.61, "unenhanced_sommerfeld_coefficient_mJ_per_K2_per_mol_of_atoms": 1.44, "density_g_per_cm3": 15.43, "volume_Å3_per_atom": 17.47, "magnetic_order": "none", "formation_energy_with_spin_orbit_eV_per_atom": -0.173, "band_gap_with_spin_orbit_eV": 0.0, "states_at_fermi_level_with_spin_orbit_per_eV_per_atom": 0.59, "dimensions_of_bonding": 3, "is_polar": false, "nearest_neighbours_Å": {"Nb–Au": 2.87}, "neighbours": {"Nb": "8 Au at 2.87 Å and 4 Nb at 2.92 Å [cuboctahedron]", "Au": "4 Nb at 2.87 Å and 8 Au (4 at 2.92 and 4 at 2.98 Å) [cuboctahedron]"}, "lowest_mixture_of_other_formulas": [{"formula": "NbAu3", "space_group": "P4/mmm", "share_of_atoms": 0.762, "formation_energy_eV_per_atom": -0.123, "structure_is_from": "Alexandria"}, {"formula": "Nb3Au2", "space_group": "I4/mmm", "share_of_atoms": 0.238, "formation_energy_eV_per_atom": -0.193, "structure_is_from": "the Materials Project"}], "energy_above_that_mixture_meV_per_atom": -7}, "measured": ["Measured on NbAu2 (P6/mmm): volume 16.89 Å³/atom (diffraction).", "Measured on NbAu2 (P6/mmm): volume 16.69 Å³/atom (diffraction)."], "structure": {"cell": {"a": 2.92, "c": 12.291}, "sites": [["Nb", "2a", 0, 0, 0], ["Au", "4e", 0, 0, 0.3376]], "relaxed_in": "r²SCAN", "before_relaxation": {"source": "a calculated one from the Alexandria database", "space_group": "I4/mmm", "cell": {"a": 2.947, "c": 12.362}, "sites": [["Nb", "2a", 0, 0, 0], ["Au", "4e", 0, 0, 0.3379]]}}, "notes_on_the_results": {"notes": ["The crystal lies 22 meV per atom above another structure of this formula, a measured one (COD 1510446) in space group P6/mmm. That structure has a formation energy of −0.168 eV per atom and 17.2 Å³ per atom, and is listed with 3 atoms in its primitive cell. On its own mesh of k-points, that structure's gap is zero in r²SCAN.", "No lower state came from starting with parallel or opposed spins."]}, "run_times": {"relaxation_and_ground_state": ["The learned potential PET-MAD, first guess at the structure, which DFT may not use (3 atoms): 13 s on 4 vCPUs (AMD EPYC).", "Our DFT code, r²SCAN single point, 8 runs: from 4 s (3 atoms, 576 k-points, spin-polarised, light settings) to 35 s (6 atoms, 288 k-points, spin-polarised, light settings) on 4 vCPUs (Intel Xeon), summing to 2.0 min.", "Our DFT code, r²SCAN relaxation (3 atoms, 675 k-points, 5 steps): 14 s on 4 vCPUs (Intel Xeon).", "Our DFT code, r²SCAN relaxation (3 atoms, 4,096 k-points, 7 steps): 11 s on 16 vCPUs (Intel Xeon).", "Our DFT code, r²SCAN single point with band energies (3 atoms, 800 k-points, bands at 346 k-points): 11 s on 4 vCPUs (Intel Xeon).", "Our DFT code, r²SCAN single point with density of states (3 atoms, 3,087 k-points): 16 s on 4 vCPUs (Intel Xeon).", "Our DFT code, r²SCAN+SOC single point with density of states (3 atoms, 3,087 k-points): 23 s on 16 vCPUs (Intel Xeon).", "Together these used 21 vCPU-minutes."]}}